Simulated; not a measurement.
{"material": "amorphous Co₇₁P₁₈Mo₆B₅", "nominal_atomic_percent": {"B": 5.0, "Co": 71.0, "Mo": 6.0, "P": 18.0}, "how_its_cells_were_made": "The learned potential PET-OMat-S 1.0 cooled 4 melts of about 100 atoms (starting temperature 2500 to 2700 K) at 70 to 76 K/ps, with its pressure corrected to DFT's, to 45% of their starting temperature, and then to 300 K in a few ps. VASP, in r²SCAN at one k-point, with collinear spin from a ferromagnetic start, then relaxed each glass's atoms and volume at 0 K. So fast a quench leaves more disorder than a real glass has, and the composition may really crystallise or unmix.", "cell": "Number 3 of 4. One cell's values scatter about the glass's.", "atoms_in_the_cell": {"B": 5, "Co": 71, "Mo": 6, "P": 18}, "structure": {"method": "A learned potential's quench, relaxed in r²SCAN by VASP.", "cubic_cell_side_angstrom": 10.291, "positions_angstrom": {"B": [[9.51, 2.58, 0.13], [7.68, 4.37, 7.92], [0.58, 7.55, 5.54], [5.64, 0.66, 7.21], [1.41, 8.99, 4.66]], "Co": [[6.08, 0.03, 9.07], [6.51, 8.14, 4.47], [2.14, 0.6, 0.52], [6.47, 2.98, 2.42], [2.81, 5.79, 1.88], [9.84, 8.49, 3.94], [1.54, 9.36, 2.66], [2.83, 6.42, 8.45], [2.5, 8.74, 9.17], [0.53, 7.47, 7.78], [0.0, 5.46, 4.57], [6.9, 9.03, 6.95], [7.12, 8.11, 9.35], [3.75, 8.72, 3.82], [8.34, 2.84, 6.5], [2.41, 3.44, 1.76], [8.64, 5.72, 9.24], [0.55, 3.41, 6.62], [9.97, 1.33, 7.81], [2.12, 1.41, 7.24], [6.33, 2.53, 8.0], [6.83, 6.2, 7.59], [7.77, 10.07, 3.26], [8.78, 7.38, 5.79], [0.39, 2.31, 1.67], [3.95, 0.02, 2.15], [9.31, 3.51, 8.66], [0.13, 9.76, 6.01], [8.47, 1.62, 1.76], [4.87, 7.86, 8.53], [0.08, 4.53, 0.51], [0.82, 5.05, 8.52], [5.1, 7.0, 2.44], [4.15, 4.33, 5.51], [9.27, 5.28, 6.88], [8.3, 6.47, 3.67], [7.82, 9.78, 0.51], [2.45, 4.75, 3.97], [6.24, 3.2, 4.92], [7.89, 3.86, 0.56], [4.78, 10.05, 5.48], [3.06, 8.01, 1.41], [7.51, 7.81, 1.9], [4.08, 6.55, 4.57], [4.19, 2.18, 1.04], [8.28, 2.22, 4.04], [4.45, 6.07, 6.94], [6.4, 5.75, 5.12], [5.38, 8.67, 0.61], [6.94, 0.95, 5.64], [7.87, 1.65, 9.7], [6.36, 6.22, 0.14], [1.34, 6.69, 10.18], [3.92, 10.14, 7.74], [6.81, 5.34, 2.37], [5.78, 1.05, 3.63], [6.13, 0.86, 1.19], [4.8, 4.73, 3.3], [1.88, 7.18, 3.94], [2.71, 4.49, 9.98], [10.16, 0.64, 3.58], [4.93, 4.63, 8.89], [2.46, 0.44, 4.77], [8.96, 4.05, 2.74], [2.89, 3.89, 7.62], [4.43, 1.97, 6.3], [4.79, 4.52, 1.02], [9.08, 9.5, 8.38], [10.0, 0.39, 0.06], [0.92, 2.8, 4.08], [9.41, 7.94, 10.26]], "Mo": [[3.85, 2.5, 3.69], [0.23, 6.96, 2.09], [1.85, 5.77, 6.2], [2.64, 8.3, 6.43], [1.31, 2.51, 9.38], [3.96, 2.05, 8.93]], "P": [[4.03, 10.12, 10.03], [8.62, 7.44, 7.95], [5.11, 7.94, 6.16], [9.95, 1.65, 5.56], [5.8, 9.24, 2.69], [5.84, 4.29, 6.9], [6.02, 2.89, 10.2], [8.56, 5.95, 1.09], [4.12, 6.51, 0.04], [1.09, 9.87, 7.99], [1.08, 8.85, 0.5], [0.78, 4.63, 2.63], [8.29, 9.48, 5.27], [2.05, 1.24, 2.64], [2.46, 2.95, 5.63], [7.77, 0.84, 7.67], [9.45, 9.46, 1.98], [8.27, 4.47, 4.88]]}}, "density": {"method": "The volume that VASP's r²SCAN gave after the learned potential's quench.", "known_error": "Against 31 measured amorphous metals it was 3% high on average, and its root-mean-square error in a change was 9%.", "g_per_cm3": 8.18}}